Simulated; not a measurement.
{"formula": "PdTe", "space_group": "Imm2", "property": "orbital make-up of the electronic states", "method": {"name": "r²SCAN, with Löwdin's projections of the states", "program": "our DFT code", "known_error": "In our tests on 61 crystals, our DFT code and VASP agreed within 0.05 eV on a centre and 1 point on a share nine times in ten, but another choice of orbitals often changes a share by 10 to 60% of itself, and typically moves a centre by 0.1 eV, or by 0.3 for an early metal's d and 0.7 for a metal's p."}, "notes": ["Our DFT code projects the states on free atoms' orbitals, made orthogonal by Löwdin's method, and our own script averages over energy, so counts and shares are approximate.", "A shell's centre is the mean energy of the middle 80% of its filled states, over all its element's atoms, and its marks are the means around their 10% and 90% points. Its count includes its share of the bonds, so a formally empty shell has one too.", "Energies are from the Fermi level, and states are counted down to −12 eV, or −17 for Te 5s and Te 5p. A shell may have gaps between its marks, so its centre is a mean and needn't be a level. Weight in a distant band can pull a mark far out, and the centre too.", "Densities of states are of both spins, and are converged to about 5%, except beside narrow peaks and in dips. Those at the Fermi level are averaged over about 0.1 eV, so beside a steep edge they take in its tail.", "The rest of the states lies in shells that aren't named, such as most elements' outer s, or in no orbital, as between the atoms. Most metals' empty p shells aren't projected on, so their neighbours' counts and shares take in part of that weight.", "These states are calculated without spin–orbit coupling, which would split Te 5p."], "values": {"filled_shells": {"Pd 4d": {"electrons_per_atom": 9.2, "centre_eV": -3.23, "lower_mark_eV": -5.1, "upper_mark_eV": -1.6}, "Te 5s": {"electrons_per_atom": 1.8, "centre_eV": -11.84, "lower_mark_eV": -12.6, "upper_mark_eV": -6.6}, "Te 5p": {"electrons_per_atom": 4.1, "centre_eV": -3.57, "lower_mark_eV": -5.7, "upper_mark_eV": -0.7}}, "states_at_the_fermi_level_per_eV_per_atom": 0.55, "mean_states_per_eV_per_atom_in_ranges_from_the_fermi_level": {"−1.5 to 0 eV": 0.64, "−0.3 to 0 eV": 0.53, "0 to 0.3 eV": 0.67, "0 to 1.5 eV": 0.54}, "shares_at_the_fermi_level_percent": {"Te 5p": 55, "Pd 4d": 36, "Te 5s": 3, "the rest": 6}, "states_at_the_fermi_level_per_eV_per_atom_of_its_element": {"Pd 4d": 0.39, "Te 5s": 0.032, "Te 5p": 0.61}}, "structure": {"cell": {"a": 3.932, "b": 12.016, "c": 5.947}, "sites": [["Pd", "2a", 0, 0, 0], ["Pd", "4d", 0, 0.1694, 0.318], ["Te", "2b", 0, 0.5, 0.8137], ["Te", "4d", 0, 0.1832, 0.7687]], "relaxed_in": "r²SCAN", "starting_structure": "a calculated one from the Alexandria database"}, "ground_state": {"method": "r²SCAN", "program": "our DFT code", "energy_above_hull_meV_per_atom": 84, "magnetic_order": "none"}, "notes_on_the_results": {"notes": ["Within 1.5 eV of the Fermi level the density of states, per eV and atom and averaged over about 0.1 eV, is highest (0.77) at −0.85 eV. Within 1.5 eV of the Fermi level it is lowest (0.47) at +1.05 eV.", "The remaining notes are on the crystal's structure and ground state.", "Another structure of this formula, a measured one (COD 1538227) in space group P6_3/mmc, lies 61 meV per atom below the crystal."]}, "run_times": {"this_property": ["Our DFT code, r²SCAN single point with density of states (6 atoms, 10×10×10 k-mesh, 18×18×18 k-mesh for the density of states): 66 s on 16 vCPUs (AMD EPYC)."]}}